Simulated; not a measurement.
{"formula": "Ag2In2SeS3", "space_group": "C2", "property": "relaxed structure and formation energy", "method": {"name": "r²SCAN+rVV10", "program": "dft", "known_error": "On compounds with a large volume per atom in our tests, it missed measured formation enthalpies by 0.06 eV per atom and volumes by 1.7% on average. Its competing phases and elements may have used any of our builds. Put on one zero, their energies agreed within 0.13 meV per atom in nine of ten, but about one magnetic run in fifty ended in another state."}, "notes": ["A learned potential took the relaxation's first steps, and DFT finished it. No distortion of lower symmetry was looked for, except any that an order of spins or orbitals brings, so the crystal may be unstable against one.", "The hull is built from a list of measured and predicted phases of these elements, in the same method. Most of those were relaxed by a learned potential and then loosely by DFT, which in a few left the potential's cell as it was.", "In our tests the cohesive energies of 22 transition metals missed by 0.4 eV per atom on average, and a compound carries its elements' errors in proportion.", "A label such as S1 counts that element's sites, in the structure's order.", "The formation energy is relative to fcc Ag, fcc In, trigonal Se and orthorhombic S₈.", "Our list of phases has no other structure of this formula, so none was compared.", "r²SCAN+rVV10 puts Cu's and Ag's filled d levels too high, so such a compound's gap is typically 0.6 to 1.1 eV too narrow, and can close."], "caution": "Some of these results are doubtful; see the notes after them.", "structure": {"cell": {"a": 12.827, "b": 5.879, "c": 5.974, "beta": 117.4}, "sites": [["Ag", "4c", 0.1346, 0, 0.8647], ["In", "4c", 0.1251, 0.4866, 0.377], ["Se", "2a", 0, 0.7459, 0], ["S", "2b", 0, 0.2502, 0.5], ["S", "4c", 0.2479, 0.2338, 0.2631]], "relaxed_in": "r²SCAN+rVV10", "before_relaxation": {"source": "a calculated one from the Open Quantum Materials Database", "space_group": "C2", "cell": {"a": 13.031, "b": 5.985, "c": 6.013, "beta": 116.97}, "sites": [["Ag", "4c", 0.1315, 0, 0.8703], ["In", "4c", 0.1264, 0.4824, 0.3813], ["Se", "2a", 0, 0.7364, 0], ["S", "2b", 0, 0.2451, 0.5], ["S", "4c", 0.2499, 0.2356, 0.2623]]}}, "values": {"formation_energy_eV_per_atom": -0.539, "energy_above_hull_meV_per_atom": 7, "cohesive_energy_eV_per_atom": 3.48, "band_gap_eV": 0.69, "gap_is_direct": true, "least_direct_gap_eV": 0.69, "density_g_per_cm3": 5.15, "volume_Å3_per_atom": 25.0, "magnetic_order": "none", "dimensions_of_bonding": 3, "is_polar": true, "nearest_neighbours_Å": {"In–S": 2.48, "Ag–S": 2.52, "In–Se": 2.58}, "neighbours": {"Ag": "3 S (1 at 2.52, 1 at 2.54 and 1 at 2.55 Å) and 1 Se at 2.67 Å [AgS₃Se tetrahedron, angles 101 to 117°]", "In": "3 S at 2.48 Å and 1 Se at 2.58 Å [InS₃Se tetrahedron]", "Se": "2 In at 2.58 Å and 2 Ag at 2.67 Å", "S1": "2 In at 2.48 Å and 2 Ag at 2.54 Å", "S2": "2 In at 2.48 Å and 2 Ag at 2.52 and 2.55 Å"}, "shortest_distances_of_other_pairs_Å": {"Ag–Ag": 3.95, "Ag–In": 3.96}, "lowest_mixture_of_other_formulas": [{"formula": "AgIn5S8", "space_group": "F-43m", "share_of_atoms": 0.656, "formation_energy_eV_per_atom": -0.731, "structure_is_from": "the Materials Project"}, {"formula": "Ag2Se", "space_group": "P2_12_12_1", "share_of_atoms": 0.281, "formation_energy_eV_per_atom": -0.125, "structure_is_from": "the Materials Project"}, {"formula": "AgInSe2", "space_group": "I-42d", "share_of_atoms": 0.062, "formation_energy_eV_per_atom": -0.499, "structure_is_from": "the Materials Project"}], "energy_above_that_mixture_meV_per_atom": 7}, "notes_on_the_results": {"notes": ["With a gap as narrow as this crystal's, r²SCAN+rVV10 can put the wrong valley lowest, as it does in Ge.", "Through its 1 Se and 3 S, Ag shares corners with 4 Ag (Ag–S/Se–Ag 102 to 112°) and 8 In. Through its 1 Se and 3 S, In shares corners with 8 Ag and 4 In (In–S/Se–In 107 to 112°).", "The relaxed crystal is itself among the listed phases, one from OQMD.", "No moments survive from a start with parallel spins.", "The band gap is direct, at Γ."]}, "run_times": {"relaxation_and_ground_state": ["The learned potential PET-MAD, first guess at the structure, which DFT may not use (8 atoms): 18 s on 4 vCPUs (AMD EPYC).", "r²SCAN+rVV10 single point, 3 runs (8 atoms): from 17 s (48 k-points, spin-polarised) to 28 s (240 k-points) on 4 vCPUs (AMD EPYC), summing to 69 s.", "r²SCAN+rVV10 relaxation (8 atoms, 96 k-points, 5 steps): 13 s on 16 vCPUs (AMD EPYC).", "r²SCAN+rVV10 single point with band energies (8 atoms, 128 k-points, bands at 194 k-points): 17 s on 16 vCPUs (AMD EPYC).", "r²SCAN+rVV10 single point with band energies (8 atoms, 128 k-points, bands at 5 k-points): 18 s on 4 vCPUs (AMD EPYC).", "Together these used 15 vCPU-minutes."]}}